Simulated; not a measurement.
{"formula": "TlCr5S8", "space_group": "C2/m", "property": "orbital make-up of the electronic states", "method": {"name": "r²SCAN, with Löwdin's projections of the states", "program": "our DFT code", "known_error": "In our tests on 61 crystals, our DFT code and VASP agreed within 0.05 eV on a centre and 1 point on a share nine times in ten, but another choice of orbitals often changes a share by 10 to 60% of itself, and typically moves a centre by 0.1 eV, or by 0.3 for an early metal's d and 0.7 for a metal's p."}, "notes": ["Our DFT code projects the states on free atoms' orbitals, made orthogonal by Löwdin's method, and our own script averages over energy, so counts and shares are approximate.", "A shell's centre is the mean energy of the middle 80% of its filled states, over all its element's atoms, and its marks are the means around their 10% and 90% points. Its count includes its share of the bonds, so a formally empty shell has one too.", "Energies are from the valence-band top, and states are counted down to −17 eV. A shell may have gaps between its marks, so its centre is a mean and needn't be a level. Weight in a distant band can pull a mark far out, and the centre too.", "The shares of the highest filled and the lowest empty state are means over any states that are degenerate with them. Those within 0.3 eV can differ, since a flatter band nearby can outweigh that state.", "The rest of the states lies in shells that aren't named, such as most elements' outer s, or in no orbital, as between the atoms. Most metals' empty p shells aren't projected on, so their neighbours' counts and shares take in part of that weight.", "These states are calculated without spin–orbit coupling, which would split Tl 6p.", "The remaining notes are on the crystal's structure and ground state.", "r²SCAN can choose the wrong magnetic order, or give one to a crystal that really has none."], "caution": "The crystal's structure or ground state is in some doubt; see the notes after the results.", "values": {"filled_shells": {"Tl 6s": {"electrons_per_atom": 1.9, "centre_eV": -4.79, "lower_mark_eV": -6.4, "upper_mark_eV": -2.1}, "Tl 6p": {"electrons_per_atom": 0.9, "centre_eV": null, "lower_mark_eV": null, "upper_mark_eV": -1.2}, "Cr 3d": {"electrons_per_atom": 4.7, "centre_eV": -2.38, "lower_mark_eV": -5.6, "upper_mark_eV": -0.8}, "S 3p": {"electrons_per_atom": 4.7, "centre_eV": -3.16, "lower_mark_eV": -5.3, "upper_mark_eV": -1.0}}, "shares_within_0.3_eV_of_the_valence_band_top_percent": {"S 3p": 64, "Cr 3d": 33, "the rest": 3}, "shares_within_0.3_eV_of_the_conduction_band_bottom_percent": {"Cr 3d": 64, "S 3p": 20, "Tl 6p": 6, "the rest": 9}, "shares_of_the_highest_filled_state_percent": {"S 3p": 68, "Cr 3d": 29, "Tl 6p": 1, "the rest": 2}, "shares_of_the_lowest_empty_state_percent": {"Cr 3d": 55, "Tl 6p": 20, "S 3p": 12, "the rest": 12}}, "structure": {"cell": {"a": 17.769, "b": 3.48, "c": 8.686, "beta": 104.87}, "sites": [["Tl", "2a", 0, 0, 0], ["Cr", "2d", 0, 0.5, 0.5], ["Cr", "4i", 0.1573, 0, 0.4794], ["Cr", "4i", 0.2051, 0, 0.8326], ["S", "4i", 0.0745, 0, 0.6547], ["S", "4i", 0.2615, 0, 0.3448], ["S", "4i", 0.3292, 0, 0.0138], ["S", "4i", 0.4142, 0, 0.6737]], "relaxed_in": "r²SCAN", "starting_structure": "a calculated one from the Materials Project"}, "ground_state": {"method": "r²SCAN", "program": "our DFT code", "energy_above_hull_meV_per_atom": 0, "magnetic_order": "antiferromagnetic"}, "notes_on_the_results": {"notes": ["Part of Tl 6p lies far down, among the s bands, which pull its lower mark down to −12.9 eV, and can pull its centre too, which comes out at −5.34 eV, so neither is given as a value.", "The remaining notes are on the crystal's structure and ground state.", "Against the structure on which the magnetic orders were first compared, the lowest one's relaxation strains the crystal by up to 1.4% and shifts atoms by up to 0.09 Å.", "Without a U, the gap in r²SCAN of a compound with moments on an open d shell can be several times too narrow."]}, "run_times": {"this_property": ["Our DFT code, r²SCAN single point with density of states (28 atoms, 8×8×8 k-mesh, 16×16×16 k-mesh for the density of states, spin-polarised): 13 min on 16 vCPUs (AMD EPYC)."]}}